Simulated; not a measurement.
{"formula": "ScCu9In2", "space_group": "R-3m", "property": "electric field gradients and quadrupole couplings", "method": {"name": "r²SCAN", "program": "dft", "known_error": "In our tests on 74 crystals, 83 quadrupole couplings of various elements lay typically 10% from the measured ones, and within 25% four times in five, though small ones can be far off."}, "notes": ["The gradients are for atoms at rest. Vzz is the tensor's principal value of largest size. A coupling is the size of eQVzz/h, for the isotope's tabulated quadrupole moment Q (Stone, IAEA, INDC(NDS)-0833, 2021). A site's number counts its element's sites in the structure's order.", "Spin–orbit coupling is left out, which can move the gradients at and beside In. In our tests it moved some heavy elements' by next to nothing, and Bi's in Bi₂Se₃ by over half."], "caution": "Some of these results are doubtful; see the notes after them.", "values": {"sites": {"Sc": {"Vzz_1e21_V_per_m2": 2.57, "asymmetry": 0.0, "isotope": "45Sc", "quadrupole_coupling_size_MHz": 13.7, "highest_NQR_line_MHz": 2.93}, "Cu1": {"Vzz_1e21_V_per_m2": -5.3, "asymmetry": 0.0, "Vzz_axis": "along c", "isotope": "63Cu", "quadrupole_coupling_size_MHz": 28.2, "highest_NQR_line_MHz": 14.1}, "Cu2": {"Vzz_1e21_V_per_m2": -4.91, "asymmetry": 0.0, "Vzz_axis": "along c", "isotope": "63Cu", "quadrupole_coupling_size_MHz": 26.1, "highest_NQR_line_MHz": 13.1}, "Cu3": {"Vzz_1e21_V_per_m2": -4.92, "asymmetry": 0.17, "Vzz_axis": "at 32° to its shortest bond (to Cu)", "isotope": "63Cu", "quadrupole_coupling_size_MHz": 26.2, "highest_NQR_line_MHz": 13.1}, "In": {"Vzz_1e21_V_per_m2": 0.65, "asymmetry": 0.0, "isotope": "115In", "quadrupole_coupling_size_MHz": 12.2, "highest_NQR_line_MHz": 2.03}}}, "structure": {"cell": {"a": 4.939, "c": 23.996}, "sites": [["Sc", "3a", 0, 0, 0], ["Cu", "3b", 0, 0, 0.5], ["Cu", "6c", 0, 0, 0.3336], ["Cu", "18h", 0.1653, 0.8347, 0.2502], ["In", "6c", 0, 0, 0.1392]], "relaxed_in": "r²SCAN", "starting_structure": "a calculated one from the Alexandria database"}, "ground_state": {"method": "r²SCAN", "program": "dft", "energy_above_hull_meV_per_atom": 56, "magnetic_order": "none"}, "notes_on_the_results": {"notes": ["By Löwdin's projections, Cu1's d orbitals hold 9.78 electrons, and dxy + dx²−y² − (dxz + dyz)/2 − dz² is −0.02, with z along the axis of Vzz; Cu2's d orbitals hold 9.76 electrons, and dxy + dx²−y² − (dxz + dyz)/2 − dz² is 0.00, with z along the axis of Vzz; Cu3's d orbitals hold 9.77 electrons, and dxy + dx²−y² − (dxz + dyz)/2 − dz² is 0.00, with z along the axis of Vzz. These counts move charge from anions to cations, so they compare only between sites with like neighbours, and to about 0.03 electron. A positive imbalance makes Vzz more positive, but uneven p orbitals, which aren't counted, often outweigh it.", "At Sc and In, a coarser mesh of k-points may change the gradient by up to a quarter, or by 0.04 × 10²¹ V/m² where it is small."]}, "run_times": {"this_property": ["r²SCAN single point with electric field gradients (12 atoms, 1,323 k-points): 16 s on 16 vCPUs (AMD EPYC).", "r²SCAN single point with electric field gradients (12 atoms, 500 k-points): 21 s on 4 vCPUs (AMD EPYC).", "r²SCAN single point (12 atoms, 500 k-points): 35 s on 4 vCPUs (AMD EPYC).", "Together these used 8.0 vCPU-minutes."]}}